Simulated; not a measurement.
{"formula": "CaMgGa", "space_group": "P-62m", "property": "electric field gradients and quadrupole couplings", "method": {"name": "r²SCAN", "program": "dft", "known_error": "In our tests on 74 crystals, 83 quadrupole couplings of various elements lay typically 10% from the measured ones, and within 25% four times in five, though small ones can be far off."}, "caution": "Some of these results are doubtful; see the notes after them.", "structure": {"cell": {"a": 7.679, "c": 4.271}, "sites": [["Ca", "3f", 0.4147, 0, 0], ["Mg", "3g", 0.7566, 0, 0.5], ["Ga", "1a", 0, 0, 0], ["Ga", "2d", "1/3", "2/3", 0.5]], "relaxed_in": "r²SCAN", "starting_structure": "a calculated one from the Alexandria database"}, "values": {"sites": null}, "ground_state": {"method": "r²SCAN", "program": "dft", "energy_above_hull_meV_per_atom": 0, "magnetic_order": "none"}, "notes_on_the_results": {"notes": ["The gradients are for atoms at rest. Vzz is the tensor's principal value of largest size, in 10²¹ V/m², and η its asymmetry. C_Q is the size of eQVzz/h, for ⁶⁹Ga, which has spin 3/2 and Q = +171 mb (Stone, IAEA, INDC(NDS)-0833, 2021). A site's number counts its element's sites in the structure's order. None is given as a value, since a gradient at Ga didn't settle.", "The gradient at Ga1 didn't settle, since its Vzz of about +1.99 changes by 0.71 on a coarser mesh of k-points.", "At Ga2, Vzz = +3.86 along c and η = 0, so ⁶⁹Ga has C_Q = 16.0 MHz and its NQR line at 7.99 MHz. A coarser mesh of k-points changes it by 7%.", "By Löwdin's projections, Ga2's p orbital along the axis of Vzz holds 0.89 electrons, and the two across it 1.07 each on average. These counts move charge from anions to cations, so they compare only between sites with like neighbours, and to about 0.03 electron. In our tests an imbalance of under 0.2 electron followed the gradient poorly.", "Vzz at other sites: Ca −1.15 (with η = 0.93, so of unsure sign), Mg +0.45.", "At another element's site that isn't called unsure, a coarser mesh of k-points may change the gradient by up to a quarter, or by 0.04 × 10²¹ V/m² where it is small."]}, "run_times": {"this_property": ["r²SCAN single point with electric field gradients (9 atoms, 2,299 k-points): 23 s on 16 vCPUs (AMD EPYC).", "r²SCAN single point with electric field gradients (9 atoms, 1,215 k-points): 35 s on 4 vCPUs (AMD EPYC).", "r²SCAN single point (9 atoms, 588 k-points): 31 s on 4 vCPUs (AMD EPYC).", "Together these used 11 vCPU-minutes."]}}